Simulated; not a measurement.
{"material": "amorphous SiO₂/largely crystalline HfO₂ with an oxide layer of 50% Al and 50% Dy", "family": "dipole layers between amorphous silica and largely crystalline hafnia", "design": {"dopant": "Al", "codopant": "Dy", "share": 50}, "added_cations_1e14_per_cm2": {"Al": 3.63, "Dy": 3.63}, "method": "Learned potentials made this structure. NEP89 quenched the two films, and PET-MAD relaxed them, and then, with every mass set to 25 u, melted the middle of the stack at 5000 K, held it at 3200 K for 4.5 ps, cooled it to 1400 K in 9 ps and then to 100 K, and relaxed it. r²SCAN in our DFT code at 500 eV (PAW, Γ point, dipole correction) then relaxed it for up to 12 steps, towards 0.12 eV/Å. Atoms tagged 0 stayed where the potentials put them, and those tagged 2 moved as one body. The undoped stacks' and crystalline oxides' values were calculated beforehand in our DFT code, with the same PAW files. A threshold shift is the vacuum step of a blank, which is the same stack with a layer of HfO₂, less this stack's. The learned potential is poor for open 4f shells, so it melted Y in place of Dy, and only the DFT relaxation tells the two apart. There Dy is trivalent, with its 4f electrons held in the core, so their levels are left out of the gap.", "check_against_measurements": "This method missed its check: for six elements, differences between mean shifts were 0.32 V off, where 0.25 was allowed and predicting no change gives 0.44. That supports a large change's direction, and not its size. The other quantities are unchecked. Measured with Al alone, in other stacks: +40 mV for each 10¹⁴/cm² (Suarez-Segovia et al., IEEE Electron Device Letters), and +0.12 V for 0.56 nm of its oxide (Zheng et al., IEEE Transactions on Electron Devices, 2022). Measured with Dy alone, in other stacks: about −0.25 V from a 1 nm cap, of which an unknown share reached the interface (Van Elshocht et al., Journal of Vacuum Science and Technology B 27, 209, 2009).", "limits": "There is no silicon channel, gate metal or fixed charge, and the layer was put at the interface by hand. The potentials have no explicit long-range electrostatics. PET-MAD's energies favour large dipoles more than r²SCAN's do, so it probably exaggerates differences between layers. The slab's free faces can set its gap. The melt's height is fixed by an assumed volume for each oxide, which the added thickness mostly repeats.", "note": "This is one small glass. Its step scatters from glass to glass by 0.6 to 1.2 V, depending on the layer, so only the mean of many is a prediction. A state's shares are as our DFT code divides it among the atoms, and another division would give other shares.", "caution": "Some of these results are doubtful; see the notes after them.", "zero_of_the_shifts": "The blank only adds HfO₂ to HfO₂, which should shift nothing, yet its vacuum step lies 0.26 ± 0.05 V from that of the stack with no layer, for an unknown cause. So the zero of these shifts is unsure by about that much, and those from the blank were mostly more negative than the measured ones. This layer's mean shift is negative from the blank and positive from the stack with no layer, so the calculation doesn't show which way it moves a threshold.", "threshold_shift_of_all_cells_V": {"mean": -0.203, "standard_error": 0.077, "cells": 127, "mean_from_the_stack_with_no_layer": 0.067}, "r2SCAN": {"vacuum_step_hafnia_less_silica_eV": -1.259, "slab_gap_eV": 4.101, "highest_filled_state_shares": {"O": 0.96, "Si": 0.01, "Hf": 0.02, "Al": 0.01, "Dy": 0.01}, "lowest_empty_state_shares": {"O": 0.44, "Si": 0.0, "Hf": 0.55, "Al": 0.0, "Dy": 0.0}, "threshold_shift_V": -0.156, "largest_force_left_eV_per_angstrom": 0.653, "dopants": {"Al": {"effective_coordination_number": 4.04, "oxygen_bond_angstrom": 1.786, "share_of_its_oxygens_on_Si": 0.57, "share_of_its_oxygens_on_Hf": 0.36}, "Dy": {"effective_coordination_number": 5.26, "oxygen_bond_angstrom": 2.288, "share_of_its_oxygens_on_Si": 0.3, "share_of_its_oxygens_on_Hf": 0.7}}, "Si_O_Si_bridges": 42, "oxygens_on_one_Si": 12, "O_O_bonds": 0}, "structure_from_the_learned_potentials": {"cell_angstrom": [10.5, 10.5, 29.0], "elements": "O O O O O Si Si O Si Si Si O Si Si O O O Si O Si Si O O Si Si Si O O O O O Si O O O O O O O O Si O O O Si O O O O O O O O Si O O O Si Si O Si Si Si O Si O Si O O O O O Hf O O O Hf O Hf O O O O O O O Hf O O O Hf Hf O O O O Hf O O O O O O Hf Hf O Hf O Hf O O Hf O O Hf Hf O O Hf O Hf O Hf O Hf O Hf O O Hf O Hf O O Hf O O O O O O O Hf Hf O O O Al O O O Dy O Al Dy O Dy O O Dy O Al Al O", "tags": "10101100000011110010110100110001001100111010000101011100101101001011011021122222121211221221222121211111111222211122211221121112221212122121121111111111111111111111", "positions_angstrom": [[8.7, 0.494, 13.292], [6.463, 9.793, 5.467], [0.958, 4.678, 12.874], [7.145, 3.904, 5.848], [8.975, 4.565, 10.508], [9.357, 0.866, 9.312], [5.062, 9.721, 6.305], [4.737, 3.018, 6.391], [2.286, 0.317, 6.385], [1.471, 7.931, 7.654], [6.609, 5.971, 8.74], [3.157, 4.156, 8.121], [1.641, 6.112, 13.167], [2.266, 7.324, 10.404], [1.279, 7.966, 9.28], [9.08, 5.982, 12.587], [5.326, 6.929, 8.366], [5.747, 4.28, 6.583], [3.336, 0.62, 13.608], [3.699, 2.698, 7.581], [10.125, 0.343, 12.224], [4.923, 4.179, 10.736], [3.79, 0.089, 5.749], [5.768, 5.45, 11.348], [8.681, 3.822, 6.416], [6.807, 9.943, 8.735], [9.792, 10.461, 10.646], [3.586, 8.3, 10.309], [4.597, 8.189, 6.196], [6.177, 4.528, 8.134], [0.676, 4.201, 8.76], [4.23, 2.711, 10.326], [8.748, 3.639, 8.036], [8.982, 10.395, 5.528], [1.72, 7.204, 11.914], [6.859, 5.964, 10.276], [1.889, 9.407, 7.097], [8.011, 6.479, 8.02], [9.837, 2.266, 9.904], [7.715, 0.685, 9.254], [2.168, 4.344, 9.383], [4.516, 2.015, 8.8], [6.745, 4.81, 12.451], [9.978, 0.842, 7.744], [9.97, 1.032, 6.128], [5.452, 10.163, 7.844], [8.366, 7.775, 5.705], [2.631, 3.108, 10.368], [2.732, 6.909, 7.402], [0.479, 1.666, 12.478], [0.962, 0.732, 5.521], [4.627, 1.601, 11.444], [4.954, 9.54, 12.234], [2.824, 1.508, 14.916], [9.45, 2.54, 5.769], [2.49, 1.681, 7.258], [5.177, 6.941, 11.735], [7.912, 9.303, 6.046], [5.043, 8.444, 11.011], [6.234, 9.034, 10.019], [9.066, 6.73, 6.76], [8.396, 4.674, 12.049], [4.341, 6.862, 7.056], [4.889, 5.607, 6.151], [4.715, 0.586, 12.72], [9.337, 5.275, 6.078], [9.695, 3.751, 9.33], [5.834, 1.024, 13.809], [0.046, 7.358, 7.09], [2.524, 5.766, 10.021], [0.189, 9.553, 12.995], [7.828, 9.237, 7.68], [9.69, 9.358, 21.993], [9.324, 0.634, 17.72], [9.211, 4.132, 17.785], [0.303, 0.608, 21.713], [7.022, 7.608, 23.084], [5.87, 2.358, 23.523], [4.431, 2.356, 22.003], [3.062, 9.349, 23.465], [4.873, 9.345, 19.82], [0.618, 5.858, 23.529], [4.881, 5.889, 19.939], [5.871, 5.861, 23.523], [5.048, 4.046, 18.013], [7.273, 2.392, 19.348], [7.022, 4.108, 23.089], [3.061, 5.853, 23.477], [2.33, 7.21, 18.799], [0.304, 4.106, 21.716], [9.687, 2.358, 21.996], [0.474, 7.685, 19.304], [3.025, 0.606, 21.518], [5.55, 4.106, 21.707], [3.062, 2.348, 23.482], [0.71, 2.398, 17.644], [9.689, 5.858, 21.992], [10.238, 2.282, 19.95], [0.618, 2.355, 23.533], [9.09, 5.7, 15.48], [7.601, 2.075, 15.608], [2.615, 0.848, 18.74], [6.247, 5.665, 15.847], [3.726, 2.418, 18.21], [7.987, 5.769, 17.018], [0.655, 6.994, 14.2], [8.779, 9.148, 17.466], [5.552, 7.604, 21.698], [4.433, 5.854, 22.002], [3.028, 7.594, 21.517], [8.309, 2.362, 23.461], [6.162, 7.636, 19.271], [4.814, 7.473, 17.83], [10.399, 5.785, 19.861], [1.77, 7.603, 23.102], [1.769, 4.103, 23.109], [8.278, 4.108, 21.504], [9.636, 7.375, 17.868], [3.569, 5.744, 18.308], [8.278, 0.612, 21.504], [7.019, 0.609, 23.086], [7.227, 5.764, 19.042], [0.574, 0.605, 18.89], [8.309, 9.359, 23.454], [0.377, 3.946, 19.145], [10.044, 9.444, 19.845], [6.368, 0.658, 19.646], [3.026, 4.096, 21.525], [0.619, 9.356, 23.53], [4.435, 9.354, 21.995], [7.328, 9.479, 19.021], [1.771, 0.604, 23.104], [1.867, 0.501, 15.679], [0.306, 7.609, 21.708], [6.27, 4.082, 19.639], [5.87, 9.358, 23.516], [8.31, 5.862, 23.456], [7.274, 7.701, 17.262], [8.28, 7.606, 21.501], [7.344, 9.862, 15.792], [5.37, 0.929, 17.87], [5.548, 0.608, 21.701], [9.421, 2.423, 16.75], [5.84, 0.729, 15.85], [9.821, 9.316, 15.651], [8.002, 7.953, 14.135], [10.034, 2.602, 14.848], [9.33, 6.703, 14.102], [2.308, 2.942, 14.373], [4.753, 2.337, 19.936], [8.658, 3.255, 12.755], [4.181, 4.57, 15.02], [1.16, 9.327, 17.971], [8.566, 9.567, 14.438], [3.44, 9.325, 18.039], [2.414, 4.019, 18.778], [6.005, 7.841, 15.517], [3.158, 5.923, 13.732], [4.051, 2.092, 15.946], [1.248, 9.132, 14.739], [3.161, 5.537, 16.441], [0.728, 3.073, 13.505], [8.454, 2.144, 14.026], [4.62, 9.584, 15.962]]}, "structure_after_r2SCAN": {"cell_angstrom": [10.5, 10.5, 29.0], "elements": "O O O O O Si Si O Si Si Si O Si Si O O O Si O Si Si O O Si Si Si O O O O O Si O O O O O O O O Si O O O Si O O O O O O O O Si O O O Si Si O Si Si Si O Si O Si O O O O O Hf O O O Hf O Hf O O O O O O O Hf O O O Hf Hf O O O O Hf O O O O O O Hf Hf O Hf O Hf O O Hf O O Hf Hf O O Hf O Hf O Hf O Hf O Hf O O Hf O Hf O O Hf O O O O O O O Hf Hf O O O Al O O O Dy O Al Dy O Dy O O Dy O Al Al O", "tags": "10101100000011110010110100110001001100111010000101011100101101001011011021122222121211221221222121211111111222211122211221121112221212122121121111111111111111111111", "positions_angstrom": [[9.13, 0.414, 13.025], [6.463, 9.793, 5.467], [1.464, 4.697, 12.635], [7.145, 3.904, 5.848], [8.993, 4.657, 10.445], [9.39, 0.859, 9.292], [5.062, 9.721, 6.305], [4.737, 3.018, 6.391], [2.286, 0.317, 6.385], [1.471, 7.931, 7.654], [6.609, 5.971, 8.74], [3.157, 4.156, 8.121], [2.472, 5.924, 12.993], [2.446, 7.352, 10.292], [1.309, 7.952, 9.294], [9.364, 5.598, 12.73], [5.326, 6.929, 8.366], [5.747, 4.28, 6.583], [3.57, 0.475, 13.608], [3.699, 2.698, 7.581], [10.507, 0.301, 11.996], [4.975, 4.118, 10.772], [3.79, 0.089, 5.749], [5.657, 5.468, 11.409], [8.681, 3.822, 6.416], [6.807, 9.943, 8.735], [10.059, 10.402, 10.462], [3.688, 8.383, 10.019], [4.597, 8.189, 6.196], [6.177, 4.528, 8.134], [0.676, 4.201, 8.76], [4.224, 2.721, 10.305], [8.748, 3.639, 8.036], [8.982, 10.395, 5.528], [2.326, 7.204, 11.89], [6.803, 5.849, 10.289], [1.889, 9.407, 7.097], [8.011, 6.479, 8.02], [9.782, 2.279, 9.914], [7.751, 0.65, 9.292], [2.167, 4.355, 9.366], [4.516, 2.015, 8.8], [6.753, 5.018, 12.56], [9.978, 0.842, 7.744], [9.97, 1.032, 6.128], [5.452, 10.163, 7.844], [8.366, 7.775, 5.705], [2.634, 3.138, 10.358], [2.732, 6.909, 7.402], [0.856, 1.644, 12.141], [0.962, 0.732, 5.521], [4.551, 1.56, 11.364], [4.962, 9.52, 12.072], [3.244, 1.591, 14.83], [9.45, 2.54, 5.769], [2.49, 1.681, 7.258], [5.183, 7.028, 11.586], [7.912, 9.303, 6.046], [5.076, 8.465, 10.846], [6.347, 8.989, 9.972], [9.066, 6.73, 6.76], [8.415, 4.609, 11.991], [4.341, 6.862, 7.056], [4.889, 5.607, 6.151], [4.853, 0.544, 12.571], [9.337, 5.275, 6.078], [9.692, 3.759, 9.321], [6.123, 1.036, 13.419], [0.046, 7.358, 7.09], [2.599, 5.783, 9.93], [0.57, 9.523, 12.856], [7.828, 9.237, 7.68], [10.575, 9.512, 21.408], [10.006, 0.928, 17.084], [9.887, 4.309, 17.721], [1.188, 0.762, 21.128], [7.907, 7.762, 22.499], [6.755, 2.512, 22.938], [5.316, 2.51, 21.418], [3.947, 9.504, 22.88], [5.734, 9.547, 19.36], [1.503, 6.012, 22.944], [5.702, 5.966, 19.347], [6.756, 6.015, 22.938], [5.984, 4.219, 17.319], [8.127, 2.532, 18.644], [7.908, 4.263, 22.504], [3.946, 6.007, 22.892], [3.242, 7.269, 18.091], [1.189, 4.26, 21.131], [10.573, 2.512, 21.411], [1.478, 7.833, 18.79], [3.91, 0.76, 20.933], [6.436, 4.26, 21.122], [3.947, 2.503, 22.897], [1.315, 2.796, 16.891], [10.574, 6.012, 21.407], [11.353, 2.366, 19.343], [1.504, 2.51, 22.948], [10.276, 5.262, 15.396], [7.983, 2.192, 15.259], [3.438, 1.189, 18.204], [7.525, 5.704, 15.613], [4.628, 2.646, 17.663], [9.174, 6.04, 16.813], [1.593, 6.84, 14.139], [9.679, 9.35, 17.242], [6.437, 7.758, 21.113], [5.318, 6.008, 21.418], [3.913, 7.748, 20.932], [9.194, 2.516, 22.876], [7.126, 7.846, 18.941], [5.814, 7.758, 17.493], [11.354, 5.954, 19.325], [2.656, 7.758, 22.517], [2.654, 4.257, 22.524], [9.163, 4.262, 20.919], [10.648, 7.512, 17.338], [4.62, 5.977, 17.587], [9.163, 0.766, 20.919], [7.904, 0.763, 22.501], [8.129, 5.99, 18.704], [1.479, 0.9, 17.858], [9.195, 9.513, 22.869], [1.302, 4.101, 18.574], [10.823, 9.579, 19.129], [7.188, 0.852, 19.11], [3.911, 4.25, 20.94], [1.505, 9.51, 22.945], [5.32, 9.508, 21.41], [8.175, 9.692, 18.685], [2.656, 0.758, 22.519], [2.409, 0.579, 15.768], [1.191, 7.763, 21.123], [7.182, 4.242, 19.045], [6.756, 9.512, 22.931], [9.195, 6.016, 22.871], [8.227, 7.914, 17.054], [9.166, 7.76, 20.916], [7.989, 9.851, 15.223], [6.098, 0.953, 17.378], [6.434, 0.762, 21.116], [9.878, 2.812, 16.308], [6.495, 0.66, 15.368], [10.661, 9.506, 15.436], [9.108, 7.686, 14.245], [10.331, 2.672, 14.325], [10.27, 6.325, 14.002], [2.603, 2.851, 14.156], [5.686, 2.569, 19.374], [8.329, 3.062, 12.389], [5.756, 4.638, 14.665], [2.154, 9.436, 17.572], [9.454, 9.411, 14.129], [4.361, 9.548, 17.594], [3.33, 4.271, 17.915], [6.778, 7.799, 15.409], [4.014, 5.389, 13.194], [4.651, 2.19, 15.55], [2.005, 9.165, 14.468], [4.906, 6.321, 15.622], [1.194, 3.046, 13.178], [8.778, 2.065, 13.658], [5.238, 9.565, 15.546]]}, "notes_on_the_results": {"known_limit": "Where our DFT code holds a lanthanide's 4f shell in the core, it uses pslibrary's PAW files with an added f projector. That projector was set by agreement with VASP, so a repeat in VASP isn't wholly independent. "}, "run_times": ["melt and quench of 2 cells with the learned potential PET-MAD, 64 runs (164 atoms): 2,225 to 6,183 s each on 4 vCPUs (AMD EPYC, Intel Xeon).", "r²SCAN relaxation in our DFT code, 128 runs (164 atoms): 113 to 864 s each on 16 vCPUs (AMD EPYC, Intel Xeon).", "HSE06 single point in our DFT code, 4 runs (164 atoms): 510 to 821 s each on 16 vCPUs (AMD EPYC, Intel Xeon)."]}